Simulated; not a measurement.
{"formula": "LaCuTeS", "space_group": "P2_1/c", "property": "spin–orbit splittings at the band edges", "method": {"name": "r²SCAN with spin–orbit coupling", "program": "dft", "known_error": "In our tests on 11 semiconductors with no atom heavier than tellurium, r²SCAN's split-off energies were typically 5% under the measured ones (in Carrier and Wei, arXiv:cond-mat/0403409), while its gaps are usually too narrow, and its spin splittings have had only one test against measurement (Sakano et al., arXiv:1205.3005)."}, "notes": ["The bands, and so the gap, were made self-consistent with spin–orbit coupling, with no atom moved.", "The crystal has an inversion, which with time reversal keeps every level twofold, so no band's spins are split.", "The remaining notes are on the crystal's structure and ground state.", "r²SCAN puts Cu's and Ag's filled d levels too high, so such a compound's gap is typically 0.6 to 1.1 eV too narrow, and can close.", "With spin–orbit coupling a gap in r²SCAN is usually too narrow, so it needn't be nearer the real one than the gap without."], "caution": "Some of these results are doubtful; see the notes after them.", "values": {"r²SCAN_gap_without_the_coupling_eV": 0.68, "r²SCAN_gap_with_the_coupling_eV": 0.54, "valence_top_at": "Γ", "conduction_bottom_at": "Γ", "valence_spin_splitting_meV": 0, "valence_spin_splitting_coefficient_α_eV_Å": 0, "conduction_spin_splitting_meV": 0, "conduction_spin_splitting_coefficient_α_eV_Å": 0}, "structure": {"cell": {"a": 6.514, "b": 7.792, "c": 7.512, "beta": 94.69}, "sites": [["La", "4e", 0.1428, 0.0292, 0.2765], ["Cu", "4e", 0.4289, 0.6541, 0.4564], ["Te", "4e", 0.3805, 0.1088, 0.7228], ["S", "4e", 0.0948, 0.7277, 0.4999]], "relaxed_in": "r²SCAN", "starting_structure": "a measured one from the Crystallography Open Database"}, "ground_state": {"method": "r²SCAN", "program": "dft", "energy_above_hull_meV_per_atom": 0, "magnetic_order": "none"}, "notes_on_the_results": {"notes": ["Without the coupling, the valence edge at Γ has three levels within 351 meV. With it, the second pair of levels there lies 171 meV lower than the first, and the third 642 meV lower. The closest fit to one threefold level has a split-off energy of 463 meV. That doesn't count as a value, since levels so far apart may be unrelated, and fit by chance.", "Without the coupling, the conduction edge isn't a threefold level that lies clear of the other bands, so it gets no split-off energy."]}, "run_times": {"this_property": ["r²SCAN+SOC single point with band energies (16 atoms, 48 k-points, with a search for the band edges over many further k-points): 35 s on 16 vCPUs (AMD EPYC)."]}}